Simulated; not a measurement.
{"formula": "ScIn(PO4)2", "space_group": "I-4m2", "property": "large polarons", "method": {"name": "r²SCAN, by Fröhlich's model and Feynman's solution of it, from the band masses, the Born charges and the vibrations at Γ", "program": "dft", "known_error": "In our tests on six simple semiconductors and halides, the electrons' coupling lay within 20% of the value that follows from measurements in five (listed by Devreese, arXiv:cond-mat/0004497) and was half of it in CuCl (whose measured phonon we took from memory), and holes, edges of d or f bands and compounds of Pb, Bi or Po weren't tested."}, "notes": ["Spin–orbit coupling is left out. Where an edge is made of the levels of In, other than s levels, it can change that carrier's mass severalfold, and the other values change with the mass.", "Masses are in electron masses, at the polar phonons' energy from each band edge, and α is the Fröhlich coupling. The model leaves out short-range forces, which can trap a carrier whatever its α.", "The remaining notes are on the crystal's structure and ground state.", "The gap in r²SCAN is typically 20 to 30% too narrow, by our tests."], "caution": "Some of these results are doubtful; see the notes after them.", "structure": {"cell": {"a": 6.642, "c": 5.847}, "sites": [["Sc", "2a", 0, 0, 0], ["In", "2c", 0, 0.5, 0.25], ["P", "2b", 0, 0, 0.5], ["P", "2d", 0, 0.5, 0.75], ["O", "8i", 0.177, 0, 0.6698], ["O", "8i", 0.319, 0, 0.0848]], "relaxed_in": "r²SCAN", "starting_structure": "a calculated one, made by putting other elements into a structure from the Materials Project or the Crystallography Open Database and relaxing it with the learned potential PET-OMat"}, "values": {"electron_frohlich_coupling": 2.05, "electron_polaron_binding_meV": 155, "electron_polaron_mass_m_e": 0.82, "hole_frohlich_coupling": 4.83, "hole_polaron_binding_meV": 387, "hole_polaron_mass_m_e": null, "mean_longitudinal_polar_phonon_meV": 73}, "ground_state": {"method": "r²SCAN", "program": "dft", "energy_above_hull_meV_per_atom": 17, "magnetic_order": "none"}, "notes_on_the_results": {"notes": ["ε∞ is 3.40 and ε₀ is 10.1, and 1/ε∞ − 1/ε₀, as a mean over directions, is 0.196. The longitudinal polar modes that screen most lie between 46 and 144 meV. One mean stands for them only roughly.", "Electrons, at Γ: the conductivity mass is 0.55, and α uses ⟨√m⟩² = 0.55. Summed over the polar modes, α is 2.05, and with a mean phonon of 74 meV the length √(ħ/2mω) is 9.7 Å. The polaron is bound by 155 meV, and its mass is 0.82.", "Holes, at Γ: the conductivity mass is 2.7, and α uses ⟨√m⟩² = 3.2. Summed over the polar modes, α is 4.83, and with a mean phonon of 75 meV the length √(ħ/2mω) is 4.0 Å. The polaron is bound by 387 meV, and its mass is 22. With the band's anisotropy, the coupling is taken to add to the polaron's mass as α = 6.25 would in a round band. By direction and band, the masses run from about 1.7 to 12 or more, so one mass stands for them only roughly. The polaron's mass counts as no value, since at so strong a coupling it rises steeply with any error in α, and the carrier may trap itself."]}, "run_times": {"this_property": ["r²SCAN DFPT Γ-point phonons, permittivity and Born charges with their ground state (12 atoms, 4×4×4 k-mesh, further k-points of its own for the field's response): 19 s on 16 vCPUs (AMD EPYC).", "r²SCAN single point with band energies (12 atoms, 4×4×4 k-mesh, bands at 49 k-points): 10 s on 4 vCPUs (AMD EPYC).", "Together these used 5.7 vCPU-minutes."]}}